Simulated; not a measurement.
{"material": "amorphous In₄₂Si₃₀Mg₁₄Zn₁₄ oxide", "nominal_atomic_percent": {"In": 16.73, "Mg": 5.58, "O": 60.16, "Si": 11.95, "Zn": 5.58}, "how_its_cells_were_made": "The learned potential PET-MAD-S 1.6 cooled 6 melts of about 100 atoms (starting temperature 3400 to 3800 K) at 75 to 85 K/ps, with its pressure corrected to DFT's, to 45% of their starting temperature, and then to 300 K in a few ps. VASP, in r²SCAN+rVV10 without spin, then relaxed each glass's atoms and volume at 0 K. Springs kept the hot anions from pairing. So fast a quench leaves more disorder than a real glass has, and the composition may really crystallise or unmix.", "cell": "Number 5 of 6. One cell's values scatter about the glass's.", "atoms_in_the_cell": {"In": 18, "Mg": 6, "O": 63, "Si": 12, "Zn": 6}, "structure": {"method": "A learned potential's quench, last relaxed in r²SCAN+rVV10 by our DFT code.", "cubic_cell_side_angstrom": 10.906, "positions_angstrom": {"In": [[1.08, 3.78, 10.76], [3.64, 9.35, 8.62], [0.69, 10.69, 2.63], [0.45, 3.77, 3.0], [5.21, 2.73, 6.18], [4.37, 10.84, 1.59], [8.51, 7.45, 6.71], [0.94, 7.16, 2.38], [10.79, 9.77, 8.28], [5.84, 3.41, 3.19], [10.11, 6.45, 10.02], [8.2, 10.24, 4.97], [0.46, 8.79, 5.26], [2.25, 1.46, 7.85], [8.28, 3.55, 9.47], [8.01, 0.67, 7.62], [10.87, 1.26, 5.5], [7.18, 5.83, 1.37]], "Mg": [[3.3, 8.24, 4.24], [6.41, 7.96, 3.52], [6.6, 6.16, 8.89], [6.62, 9.54, 10.42], [2.21, 6.5, 9.98], [8.49, 3.5, 5.68]], "O": [[2.89, 5.54, 7.13], [0.4, 5.52, 6.34], [7.74, 3.72, 2.2], [8.79, 1.28, 5.8], [2.79, 6.55, 3.15], [2.05, 3.92, 1.67], [10.34, 3.41, 4.91], [6.3, 2.1, 7.91], [2.71, 4.53, 9.65], [4.69, 9.01, 6.88], [0.13, 8.0, 7.19], [5.76, 7.6, 1.69], [4.26, 3.88, 4.52], [4.07, 0.5, 8.48], [5.13, 2.04, 10.36], [5.24, 4.61, 1.56], [8.69, 5.54, 5.48], [7.62, 9.57, 3.05], [8.8, 9.6, 7.02], [7.08, 4.9, 10.42], [1.64, 9.01, 3.48], [8.48, 9.93, 0.57], [9.56, 7.8, 4.72], [10.18, 8.66, 10.02], [3.71, 6.7, 0.26], [2.47, 7.73, 8.46], [8.21, 2.1, 0.06], [6.31, 10.81, 1.07], [0.76, 6.05, 8.63], [8.74, 7.22, 0.63], [10.16, 4.3, 9.97], [8.41, 1.09, 2.38], [3.64, 3.06, 7.56], [9.75, 0.65, 8.73], [8.86, 3.44, 7.58], [10.2, 2.91, 1.55], [5.06, 4.89, 8.74], [4.86, 7.2, 4.89], [1.72, 10.27, 9.52], [0.11, 0.34, 0.62], [6.41, 6.92, 7.16], [3.83, 1.16, 5.41], [4.4, 9.29, 10.86], [10.55, 8.81, 1.83], [4.41, 9.91, 3.61], [6.77, 3.22, 4.99], [7.76, 6.48, 3.23], [0.84, 6.29, 0.49], [2.45, 0.27, 1.14], [8.69, 6.3, 8.47], [4.89, 1.43, 3.07], [6.57, 10.89, 9.11], [0.97, 2.82, 6.81], [2.09, 7.46, 5.77], [6.29, 0.33, 5.18], [1.61, 1.88, 9.91], [1.1, 10.89, 6.81], [1.82, 4.21, 4.61], [6.07, 7.66, 10.05], [6.93, 8.52, 5.35], [1.2, 1.6, 3.67], [10.33, 10.44, 4.37], [10.4, 5.77, 3.22]], "Si": [[5.63, 7.92, 6.17], [1.54, 6.82, 7.28], [1.53, 0.45, 10.71], [5.46, 1.21, 9.04], [4.9, 0.37, 4.42], [7.66, 10.64, 1.89], [3.55, 4.55, 8.26], [9.12, 6.32, 4.13], [8.64, 2.54, 1.59], [9.54, 8.64, 0.61], [4.92, 7.73, 0.3], [0.71, 4.05, 5.78]], "Zn": [[3.34, 5.63, 4.96], [10.08, 4.95, 7.77], [2.9, 2.48, 4.15], [9.45, 0.7, 10.54], [3.44, 5.34, 1.79], [5.24, 3.95, 10.55]]}}, "density": {"method": "The volume that VASP's r²SCAN+rVV10 gave after the learned potential's quench.", "known_error": "It was 4% from the measured density (root mean square) in 45 oxide glasses and dense films.", "g_per_cm3": 5.06}, "thermal_conductivity": {"method": "Calculated by the harmonic theory of Allen and Feldman, in r²SCAN+rVV10 without spin, by our plane-wave PAW DFT code. That relaxed the cell's atoms again at its volume, to 0.003 eV/Å, and found its force constants by perturbation theory, at 500 eV and Γ. They were interpolated to 4×4×4 wavevectors, with the long-ranged forces of the Born charges. A mode's diffusivity sums its couplings to the others by the heat flux, and we gave that sum's delta function a Gaussian's standard deviation of 1.1 meV, which is four spacings of the lower half of the modes. The modes have Bose–Einstein statistics, and the structure is frozen at every temperature. Anharmonicity, the long free paths of sound waves, any electrons' heat and a film's interfaces are left out.", "known_error": "It usually reads low, and it failed its check on films. For about 55 bulk oxide glasses at room temperature, it gave a median 0.8 of the measured value, and 0.65 to 1.1 for eight in ten. About a quarter of those were measured as diffusivities, which we multiplied by our own heat capacities. For 19 oxide and nitride films the median was 0.8 too, but that range was 0.5 to 1.6, and it predicted the changes between one laboratory's films no better than assuming none. In–Zn and In–Ga–Zn oxides read 0.45 to 0.75, and no oxide of Hf or Zr could be checked. Other temperatures are nearly unchecked, and the cold values can be much lower still, as Si₃N₄'s was at 100 K.", "at_300_k_w_per_m_k": 0.699, "along_x_y_and_z_at_300_k_w_per_m_k": [0.699, 0.676, 0.722], "by_temperature_w_per_m_k": {"100 K": 0.383, "150 K": 0.511, "200 K": 0.598, "250 K": 0.657, "300 K": 0.699, "400 K": 0.751, "500 K": 0.781, "600 K": 0.799}}, "dielectric_response": {"method": "Perturbation theory in r²SCAN+rVV10 by our DFT code, on a shifted 2×2×2 mesh, with the ions' part from the harmonic modes at Γ. One soft mode can dominate that part in a cell.", "known_error": "These weren't themselves checked against measurements. In 356 oxide cells both constants were a median 2% above those of a method in VASP, whose static constant erred by about 25% against measured oxides. That one was 1.6 to 1.8 times too high for five of nine films with much La or Zr, and only 0.4 to 0.6 of the four highest measured constants, those of Nb₂O₅, SrTa₂O₆, LaLuO₃ and a bismuth borate.", "electronic_dielectric_constant": 3.47, "static_dielectric_constant": 11.4, "mean_born_charges_e": {"In": 3.2, "Mg": 2.09, "O": -1.93, "Si": 3.22, "Zn": 2.15}}, "run_times": ["r²SCAN+rVV10 relaxation, perturbation theory with a field and Allen–Feldman sums in our DFT code (105 atoms): 571 s on 16 vCPUs (AMD EPYC)."]}